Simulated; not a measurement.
{"material": "amorphous Ga₀.₆In₀.₄O₁.₅ on GaN", "family": "amorphous insulators on GaN and silicon carbide", "design": {"channel": "GaN", "host": "Ga", "guest": "In", "share": 0.4, "nitrogen": 0}, "what": "one cell of amorphous Ga₀.₆In₀.₄O₁.₅", "formula": "Ga29In19O72", "method": "Quenched from the melt with the learned potential PET-MAD, which also gave the vibrations, and relaxed with its cell in r²SCAN (our DFT code). The gap with vibrations is from one snapshot, so its difference from the gap at rest is noisy. A gap is at Γ. It passes over one filled level for every 20 anions, and up to as many empty ones that are spread over fewer than ten atoms. The optical permittivity is from r²SCAN in VASP.", "check_against_measurements": {"summary": "Barriers for holes were compared with 18 photoemission values from three groups, mostly of simple oxides on GaN. A change of insulator within one group's values was 0.63 eV off, against 1.03 eV for predicting no change, but among the metal oxides alone it was hardly better than predicting no change. Barriers for electrons failed the same check (1.6 eV off, no better than no change), and oxynitrides, the interface's own dipole and the other properties are unchecked.", "properties": {"barrier for holes": {"bar": "missed, with an error in a change of 0.63 eV, where 0.5 was allowed and predicting no change gives 1.03", "least_change_taken_as_resolved": "0.65 eV"}}, "failed": {"barrier for electrons": "an error in a change of 1.63 eV, against a bar of 0.50 and 1.60 for predicting no change"}}, "known_limit": "Against 12 measured cases on GaN and SiC, ten of this method's conduction edges were within about 0.8 eV, as often high as low. MgO's was about 3 eV too low, and that of an oxide of Al and Ti 1.5 eV too high. So a change in the barrier for electrons between insulators was no better than predicting none.", "caveats": ["By our own rule, a cell is partly crystallised if its cations' strongest Bragg peak is over half a perfect crystal's. Glassy ones have 0.15 to 0.4 of it, and some lie between.", "The hybrid's gaps of these glasses can miss those of real films by about 2 eV either way. Silica's is 9.9 eV against a measured 8.9 (Afanas'ev and Stesmans, 2000), and MgO's barriers on GaN are 2.3 eV for holes and 0.1 for electrons, against a measured 1.2 and 2.8 (Supardan and colleagues, 2019)."], "quench_ps": 14.1, "partly_crystallised": false, "density_g_cm3": 5.664, "optical_permittivity_zz": 3.789, "gap_ev": {"r2scan": 1.944, "hse06": 2.993, "dielectric_dependent_pbe0": 3.854, "dielectric_dependent_pbe0_with_vibrations": 3.606}, "cations": {"Ga": {"anions_around": 4.483, "median_bond_angstrom": 1.888}, "In": {"anions_around": 5.421, "median_bond_angstrom": 2.138}}, "largest_force_left_ev_angstrom": 0.048, "structure_from_learned_potential": {"lattice_angstrom": [[11.633, 0.0, 0.0], [0.0, 11.633, 0.0], [0.0, 0.0, 11.633]], "sites_fractional": [["O", 0.9493, 0.1983, 0.9865], ["O", 0.1843, 0.7547, 0.5565], ["O", 0.0335, 0.9238, 0.4878], ["O", 0.8713, 0.5982, 0.7852], ["O", 0.3318, 0.4257, 0.2583], ["Ga", 0.9117, 0.415, 0.1625], ["Ga", 0.8533, 0.5862, 0.627], ["O", 0.4989, 0.5105, 0.7806], ["O", 0.1234, 0.4823, 0.3793], ["In", 0.9985, 0.8863, 0.2877], ["O", 0.8571, 0.6839, 0.9986], ["O", 0.5466, 0.3727, 0.6037], ["Ga", 0.8703, 0.6943, 0.1594], ["O", 0.9515, 0.068, 0.2761], ["Ga", 0.7941, 0.5472, 0.9173], ["O", 0.5509, 0.8261, 0.8646], ["Ga", 0.3149, 0.1679, 0.4209], ["O", 0.092, 0.3296, 0.6499], ["O", 0.0491, 0.7327, 0.3746], ["Ga", 0.6983, 0.2236, 0.2438], ["Ga", 0.1822, 0.2883, 0.7741], ["In", 0.3274, 0.6979, 0.6425], ["Ga", 0.7351, 0.9139, 0.3392], ["Ga", 0.6486, 0.4822, 0.2279], ["Ga", 0.9772, 0.2125, 0.6829], ["O", 0.8954, 0.2928, 0.7929], ["O", 0.1322, 0.0703, 0.0946], ["O", 0.954, 0.5611, 0.2096], ["Ga", 0.5335, 0.8943, 0.7257], ["O", 0.1097, 0.1452, 0.7667], ["In", 0.1424, 0.4717, 0.5617], ["O", 0.0646, 0.9322, 0.8767], ["O", 0.3201, 0.8158, 0.3658], ["In", 0.9043, 0.028, 0.8888], ["O", 0.4493, 0.6445, 0.5193], ["Ga", 0.1812, 0.9847, 0.9674], ["In", 0.4341, 0.5003, 0.4102], ["O", 0.168, 0.2257, 0.4312], ["O", 0.3363, 0.311, 0.7651], ["O", 0.47, 0.0469, 0.7349], ["Ga", 0.0196, 0.7372, 0.5381], ["Ga", 0.7937, 0.1364, 0.4987], ["In", 0.1684, 0.3372, 0.2871], ["In", 0.9695, 0.7407, 0.8534], ["O", 0.0047, 0.8118, 0.6893], ["In", 0.0941, 0.9713, 0.6928], ["O", 0.4318, 0.8589, 0.6101], ["O", 0.5529, 0.2399, 0.8533], ["O", 0.1357, 0.3833, 0.8924], ["O", 0.7035, 0.4222, 0.8585], ["Ga", 0.2308, 0.5843, 0.8565], ["O", 0.8838, 0.4282, 0.0006], ["In", 0.4326, 0.2987, 0.1722], ["Ga", 0.9752, 0.1245, 0.127], ["In", 0.508, 0.028, 0.2864], ["O", 0.2974, 0.1903, 0.2562], ["O", 0.3436, 0.5276, 0.9645], ["O", 0.3864, 0.9811, 0.1697], ["O", 0.5398, 0.2101, 0.2767], ["O", 0.013, 0.7841, 0.1396], ["Ga", 0.672, 0.3526, 0.499], ["Ga", 0.087, 0.6067, 0.2916], ["O", 0.6846, 0.0346, 0.244], ["In", 0.8299, 0.8887, 0.6426], ["O", 0.7395, 0.4754, 0.6006], ["O", 0.841, 0.7319, 0.5565], ["O", 0.9396, 0.1887, 0.529], ["O", 0.1109, 0.658, 0.9314], ["O", 0.23, 0.995, 0.5766], ["O", 0.1647, 0.9797, 0.3233], ["In", 0.3701, 0.5729, 0.1464], ["O", 0.7379, 0.096, 0.8795], ["O", 0.6601, 0.6391, 0.9273], ["O", 0.8227, 0.8554, 0.8407], ["Ga", 0.1443, 0.7331, 0.0701], ["Ga", 0.9908, 0.3367, 0.915], ["O", 0.401, 0.0322, 0.4265], ["O", 0.7876, 0.9819, 0.4707], ["Ga", 0.7013, 0.0292, 0.065], ["O", 0.7651, 0.3764, 0.2102], ["O", 0.526, 0.4539, 0.1267], ["O", 0.1989, 0.6268, 0.1752], ["O", 0.677, 0.86, 0.0719], ["O", 0.7072, 0.1936, 0.089], ["Ga", 0.4538, 0.7589, 0.4079], ["Ga", 0.3869, 0.0235, 0.5946], ["O", 0.0195, 0.3006, 0.1913], ["In", 0.5946, 0.7421, 0.1826], ["Ga", 0.3952, 0.3326, 0.622], ["Ga", 0.6318, 0.4496, 0.719], ["Ga", 0.2467, 0.041, 0.2032], ["O", 0.5436, 0.0326, 0.0067], ["O", 0.601, 0.4407, 0.3784], ["O", 0.3174, 0.4172, 0.5144], ["In", 0.7553, 0.2677, 0.932], ["Ga", 0.4502, 0.1315, 0.9237], ["O", 0.8315, 0.8126, 0.2721], ["O", 0.3255, 0.0263, 0.9164], ["Ga", 0.2082, 0.8786, 0.4546], ["O", 0.2389, 0.8539, 0.0407], ["O", 0.7197, 0.6196, 0.1932], ["O", 0.3854, 0.2547, 0.0093], ["O", 0.8672, 0.0083, 0.065], ["O", 0.3824, 0.1893, 0.562], ["Ga", 0.7137, 0.7886, 0.9347], ["In", 0.6369, 0.1236, 0.7334], ["O", 0.7441, 0.2455, 0.3947], ["O", 0.4754, 0.6378, 0.2885], ["O", 0.3329, 0.7149, 0.8212], ["In", 0.4385, 0.3836, 0.8966], ["O", 0.667, 0.9531, 0.6693], ["O", 0.5792, 0.8485, 0.337], ["In", 0.049, 0.0952, 0.4257], ["In", 0.4212, 0.8944, 0.0099], ["In", 0.4854, 0.6521, 0.8932], ["O", 0.9195, 0.0426, 0.7042], ["O", 0.9998, 0.5779, 0.569], ["O", 0.7089, 0.2175, 0.6051], ["O", 0.2303, 0.5492, 0.7027], ["O", 0.4565, 0.7224, 0.0663]]}, "structure_after_r2scan": {"lattice_angstrom": [[11.852, -0.316, 0.054], [-0.316, 11.502, -0.028], [0.054, -0.028, 11.526]], "sites_fractional": [["O", 0.9651, 0.2009, 0.9837], ["O", 0.1948, 0.7385, 0.5152], ["O", 0.0071, 0.9258, 0.5262], ["O", 0.8658, 0.5951, 0.7833], ["O", 0.3265, 0.4275, 0.2502], ["Ga", 0.9091, 0.4117, 0.1636], ["Ga", 0.8497, 0.5912, 0.6252], ["O", 0.5138, 0.5089, 0.7846], ["O", 0.1299, 0.4854, 0.3835], ["In", 0.9988, 0.8872, 0.2706], ["O", 0.8661, 0.6718, 0.998], ["O", 0.5505, 0.3585, 0.6094], ["Ga", 0.8694, 0.6882, 0.1584], ["O", 0.9626, 0.0647, 0.2808], ["Ga", 0.7877, 0.5495, 0.9196], ["O", 0.5692, 0.8109, 0.8338], ["Ga", 0.3079, 0.2028, 0.4536], ["O", 0.0975, 0.324, 0.6521], ["O", 0.0349, 0.7401, 0.3701], ["Ga", 0.6875, 0.2191, 0.2398], ["Ga", 0.195, 0.285, 0.7693], ["In", 0.3173, 0.703, 0.638], ["Ga", 0.7373, 0.9223, 0.3233], ["Ga", 0.6471, 0.4757, 0.2199], ["Ga", 0.98, 0.2079, 0.6878], ["O", 0.9033, 0.2974, 0.7931], ["O", 0.1302, 0.0692, 0.1043], ["O", 0.9507, 0.5585, 0.2172], ["Ga", 0.5391, 0.8932, 0.7076], ["O", 0.1144, 0.1436, 0.7739], ["In", 0.1189, 0.4735, 0.5644], ["O", 0.0588, 0.9286, 0.8876], ["O", 0.369, 0.8638, 0.3648], ["In", 0.9049, 0.0227, 0.8975], ["O", 0.4332, 0.639, 0.5086], ["Ga", 0.1769, 0.9842, 0.9749], ["In", 0.4345, 0.4933, 0.3986], ["O", 0.1551, 0.2243, 0.4379], ["O", 0.338, 0.349, 0.7778], ["O", 0.4757, 0.0404, 0.7368], ["Ga", 0.0239, 0.7465, 0.5377], ["Ga", 0.7911, 0.1464, 0.4953], ["In", 0.1637, 0.3348, 0.2913], ["In", 0.9749, 0.7352, 0.8535], ["O", 0.0533, 0.7863, 0.6983], ["In", 0.0953, 0.9667, 0.7007], ["O", 0.4292, 0.8592, 0.6015], ["O", 0.5462, 0.2382, 0.8457], ["O", 0.1438, 0.3976, 0.8826], ["O", 0.7046, 0.4162, 0.864], ["Ga", 0.2261, 0.5598, 0.853], ["O", 0.8893, 0.4234, 0.0006], ["In", 0.4236, 0.2898, 0.1756], ["Ga", 0.9785, 0.1326, 0.131], ["In", 0.4935, 0.0212, 0.307], ["O", 0.2868, 0.199, 0.2701], ["O", 0.3463, 0.5248, 0.965], ["O", 0.3786, 0.0063, 0.1726], ["O", 0.5342, 0.2084, 0.2746], ["O", 0.0121, 0.7796, 0.1296], ["Ga", 0.6681, 0.3548, 0.4949], ["Ga", 0.0818, 0.6089, 0.2997], ["O", 0.6711, 0.0392, 0.2404], ["In", 0.833, 0.9058, 0.6252], ["O", 0.735, 0.4788, 0.5971], ["O", 0.8499, 0.7405, 0.5657], ["O", 0.9369, 0.1902, 0.5321], ["O", 0.1131, 0.6445, 0.9282], ["O", 0.2312, 0.974, 0.5794], ["O", 0.1633, 0.9669, 0.3351], ["In", 0.3612, 0.5751, 0.1417], ["O", 0.7411, 0.0925, 0.8832], ["O", 0.6568, 0.6398, 0.9426], ["O", 0.8321, 0.8504, 0.8317], ["Ga", 0.1398, 0.7215, 0.0664], ["Ga", 0.0009, 0.3454, 0.9131], ["O", 0.4153, 0.086, 0.4546], ["O", 0.7864, 0.9914, 0.4581], ["Ga", 0.6934, 0.0324, 0.0552], ["O", 0.7614, 0.3748, 0.2051], ["O", 0.5246, 0.4453, 0.1183], ["O", 0.1952, 0.6296, 0.1821], ["O", 0.6808, 0.8646, 0.0554], ["O", 0.6992, 0.1953, 0.0819], ["Ga", 0.465, 0.754, 0.4008], ["Ga", 0.3783, 0.0309, 0.6084], ["O", 0.0132, 0.2997, 0.1961], ["In", 0.6014, 0.7399, 0.1658], ["Ga", 0.4025, 0.3257, 0.6375], ["Ga", 0.6371, 0.4424, 0.7222], ["Ga", 0.24, 0.0506, 0.2164], ["O", 0.5367, 0.0236, 0.9946], ["O", 0.6002, 0.4432, 0.3747], ["O", 0.3467, 0.3642, 0.4898], ["In", 0.7736, 0.2689, 0.9345], ["Ga", 0.4468, 0.1262, 0.9179], ["O", 0.83, 0.8179, 0.2602], ["O", 0.3179, 0.0213, 0.913], ["Ga", 0.2371, 0.8772, 0.446], ["O", 0.2308, 0.8533, 0.0493], ["O", 0.7183, 0.6184, 0.1918], ["O", 0.3849, 0.2465, 0.0085], ["O", 0.8625, 0.0203, 0.0746], ["O", 0.323, 0.184, 0.6212], ["Ga", 0.7082, 0.7931, 0.9137], ["In", 0.6412, 0.1267, 0.738], ["O", 0.738, 0.2497, 0.3914], ["O", 0.4722, 0.6381, 0.2785], ["O", 0.3311, 0.7027, 0.8173], ["In", 0.4577, 0.3865, 0.9146], ["O", 0.673, 0.9626, 0.6602], ["O", 0.5896, 0.8426, 0.3298], ["In", 0.0432, 0.0839, 0.441], ["In", 0.4045, 0.8991, 0.0249], ["In", 0.4834, 0.6545, 0.8869], ["O", 0.9253, 0.0441, 0.715], ["O", 0.988, 0.5795, 0.5557], ["O", 0.7136, 0.2236, 0.6072], ["O", 0.2249, 0.5471, 0.6885], ["O", 0.4538, 0.7303, 0.0617]]}, "run_times": ["r²SCAN and HSE06 on the channel's crystal in our DFT code (4 atoms): 11 s on 16 vCPUs (Intel Xeon).", "melt, quench and vibrations of the glass with PET-MAD, 6 runs (120 atoms): 1,058 to 2,500 s each on 4 vCPUs (AMD EPYC, Intel Xeon).", "r²SCAN relaxation of the glass in our DFT code, 6 runs (120 atoms): 243 to 666 s each on 16 vCPUs (Intel Xeon).", "levels of the glass in our DFT code, once with HSE06 and twice with dielectric-dependent PBE0, 6 runs (120 atoms): 557 to 1,065 s each on 16 vCPUs (Intel Xeon).", "melt and quench of the insulator on the channel with PET-MAD, 10 runs (302 atoms): 634 to 1,747 s each on 16 vCPUs (AMD EPYC, Intel Xeon).", "r²SCAN relaxation of the stack in our DFT code, 10 runs (392 atoms): 333 to 2,398 s each on 16 vCPUs (Intel Xeon)."]}